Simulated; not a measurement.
{"formula": "Ra2PuTiO6", "space_group": "Fm-3m", "property": "relaxed structure and formation energy", "method": {"name": "r²SCAN", "program": "dft", "known_error": "On compounds of Pa to Cm in our tests, with or without rVV10, it missed over 50 measured formation enthalpies by 0.07 to 0.08 eV per atom and 147 volumes by 2.2% on average."}, "notes": ["DFT took every step of the relaxation. No distortion of lower symmetry was looked for, except any that an order of spins or orbitals brings, so the crystal may be unstable against one.", "The values with spin–orbit coupling rest on a further run, with no atom moved and the spins started along c. All the others leave it out. With Pa to Cm we haven't tested the coupling's effect on the formation energy against measurement, and it can differ much between functionals and between programs.", "The hull is built from a list of measured and predicted phases of these elements, in the same method. Most of those were relaxed by a learned potential and then loosely by DFT, which in a few left the potential's cell as it was.", "In our tests the cohesive energies of 22 transition metals missed by 0.4 eV per atom on average, and a compound carries its elements' errors in proportion.", "In our tests the cohesive energies of Th to Cm missed by up to 1 eV per atom.", "The density takes Pu's mass number as 244.", "Our list of phases has no other structure of this formula, so none was compared.", "Nearly all the compounds of Ra from which the hull is built are copies of like elements' compounds, so a missing competing phase is likelier than usual.", "A partly filled 5f shell has several states in r²SCAN, and a calculation can end in one that is up to 0.1 eV per atom above the lowest, with another gap and another ranking of the magnetic orders.", "The moments on plutonium are the spins alone, without the orbital moment, which opposes the spin and is usually as large or larger. The real moments on plutonium, and their order, may be quite different, or they may vanish.", "Radium and plutonium have no stable isotopes, so this crystal is radioactive.", "Its gap is called direct or indirect in the zone of the magnetic cell, which is twice as large as the crystal's primitive cell and folds its bands. r²SCAN puts the filled 5f levels of plutonium too high and the empty ones too low, so the real gap may be much wider than r²SCAN's, as it was by 1.5 to 2 eV in our tests of three dioxides.", "With spin–orbit coupling a gap in r²SCAN is usually too narrow, so it needn't be nearer the real one than the gap without.", "r²SCAN can choose the wrong magnetic order, or give one to a crystal that really has none."], "values": {"formation_energy_eV_per_atom": -3.276, "energy_above_hull_meV_per_atom": 30, "cohesive_energy_eV_per_atom": 6.07, "band_gap_eV": 1.18, "gap_is_direct": true, "least_direct_gap_eV": 1.18, "density_g_per_cm3": 9.24, "volume_Å3_per_atom": 15.1, "magnetic_order": "antiferromagnetic", "kind_of_order_is_decided_in_this_method": true, "net_moment_μB_per_formula_unit": 0.0, "formation_energy_with_spin_orbit_eV_per_atom": -3.298, "band_gap_with_spin_orbit_eV": 1.06, "dimensions_of_bonding": 3, "is_polar": false, "nearest_neighbours_Å": {"Ti–O": 2.0, "Pu–O": 2.23, "Ra–O": 2.99}, "neighbours": {"Ra": "12 O at 2.99 Å [RaO₁₂ cuboctahedron]", "Pu": "6 O at 2.23 Å [PuO₆ octahedron]", "Ti": "6 O at 2.00 Å [TiO₆ octahedron]", "O": "1 Ti at 2.00 Å, 1 Pu at 2.23 Å and 4 Ra at 2.99 Å"}, "shortest_distances_of_other_pairs_Å": {"Ra–Pu": 3.66, "Ra–Ti": 3.66}, "lowest_mixture_of_other_formulas": [{"formula": "Ra2TiO4", "space_group": "P2_1/c", "share_of_atoms": 0.7, "formation_energy_eV_per_atom": -3.189, "structure_is_by_analogy": true}, {"formula": "PuO2", "space_group": "Fm-3m", "share_of_atoms": 0.3, "formation_energy_eV_per_atom": -3.581, "structure_is_from": "the Materials Project"}], "energy_above_that_mixture_meV_per_atom": 30}, "structure": {"cell": {"a": 8.452}, "sites": [["Ra", "8c", 0.25, 0.25, 0.25], ["Pu", "4a", 0, 0, 0], ["Ti", "4b", 0.5, 0.5, 0.5], ["O", "24e", 0.2635, 0, 0]], "relaxed_in": "r²SCAN", "before_relaxation": {"source": "a guess, made by putting other elements into another crystal's structure, with its cell estimated from like compounds, by learned potentials and a fit to DFT's volumes", "space_group": "Fm-3m", "cell": {"a": 8.454}, "sites": [["Ra", "8c", 0.25, 0.25, 0.25], ["Pu", "4a", 0, 0, 0], ["Ti", "4b", 0.5, 0.5, 0.5], ["O", "24e", 0.2629, 0, 0]]}}, "notes_on_the_results": {"notes": ["Through its 12 O, Ra shares faces with 6 Ra, 4 Pu and 4 Ti, and corners with 12 Ra. Through its 6 O, Pu shares faces with 8 Ra, and corners with 6 Ti. Through its 6 O, Ti shares faces with 8 Ra, and corners with 6 Pu.", "The formation energy is relative to bcc Ra, distorted δ-Pu (not its usual form, antiferromagnetic in r²SCAN, unlike the real metal), ω-Ti (lower in r²SCAN than its usual form) and O₂ molecules.", "The relaxed crystal is itself among the listed phases, one built by analogy with a form of Ba₂PuTiO₆."]}, "run_times": {"relaxation_and_ground_state": ["r²SCAN single point, 6 runs (spin-polarised): from 13 s (10 atoms, 4×4×4 k-mesh, light settings) to 81 s (20 atoms, 32 k-points, light settings) on 4 vCPUs (Intel Xeon), summing to 4.0 min.", "r²SCAN single point (20 atoms, 256 k-points, spin-polarised): 66 s on 16 vCPUs (Intel Xeon).", "r²SCAN relaxation (10 atoms, 4×4×4 k-mesh, spin-polarised, 5 steps): 46 s on 4 vCPUs (Intel Xeon).", "r²SCAN single point with band energies, 2 runs (20 atoms, 256 k-points, spin-polarised): 43 s (bands at 40 k-points) and 69 s (bands at 23 k-points) on 16 vCPUs (Intel Xeon).", "r²SCAN single point with band energies (20 atoms, 25 k-points, bands at 12 k-points, spin-polarised): 45 s on 4 vCPUs (Intel Xeon).", "r²SCAN+SOC single point with band energies, 2 runs (20 atoms, 25 k-points): 4.0 min (bands at 12 k-points) and 15 min (with a search for the band edges over many further k-points) on 16 vCPUs (Intel Xeon).", "Together these used 6.2 vCPU-hours."]}}